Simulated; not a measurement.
{"formula": "S", "space_group": "R-3", "property": "the elastic constants, and the bulk, shear and Young's moduli, in a hybrid", "method": {"name": "small strains in a hybrid, starting from the crystal as relaxed in B3LYP", "program": "dft", "run_in": "B3LYP", "as_run": ["The DFT code strained the relaxed crystal in B3LYP. Its stresses are corrected for a coarse k-mesh by runs of r²SCAN."], "by_quantity": ["elastic constant C₁₁, elastic constant C₁₂, elastic constant C₁₃, elastic constant C₃₃, elastic constant C₄₄, elastic constant C₆₆: B3LYP; from a calculation that gave no moduli"], "in_general": "The crystal is strained slightly along each independent direction, in the hybrid that relaxed it and its own magnetic order. Each cell's atoms are relaxed on a coarse k-mesh, and r²SCAN's change of stress on a fine one corrects for that, except in a magnetic or correlated insulator, or where a strain nearly closes r²SCAN's gap. The moduli are Hill's means at 0 K. The DFT code relaxes the crystal and each strained cell's atoms, and gives the stresses. Our own scripts combine them and fit the constants."}, "notes": ["The DFT code strained the relaxed crystal in B3LYP. Its stresses are corrected for a coarse k-mesh by runs of r²SCAN."], "caution": "Some of these results are doubtful; see the notes after them.", "values": {"bulk_modulus_in_GPa": null, "shear_modulus_in_GPa": null, "Young's_modulus_in_GPa": null}, "structure": {"cell": {"a": 16.332, "c": 8.629}, "sites": [["S", "18f", 0.0298, 0.1271, 0.0515]], "relaxed_in": "B3LYP", "starting_structure": "a measured one from the Crystallography Open Database"}, "notes_on_the_results": {"notes": ["Elastic constants in GPa (atoms relaxed under strains of about 1%, x along a and y in the plane of a and b): C₁₁ = 0.3, C₁₂ = 0.1, C₁₃ = 0.0, C₃₃ = 0.0, C₄₄ = 0.0, C₁₄ = 0.0, C₁₅ = 0.0.", "Hill's mean would give a bulk modulus of 0.1 GPa and a shear modulus of 0.1 GPa. Those may be far off, and don't count as results, since the strain ε₆ costs too little to tell whether the crystal is mechanically stable."], "on_the_method": {"caveats": ["Its layers, chains or molecules are all but unbound in this functional, so its volume probably depends on where the relaxation stopped."]}}, "run_times": {"this_calculation": ["r²SCAN relaxation in a fixed cell for the elastic constants (6 atoms, 32 k-points, 5 steps): 18 s on 4 vCPUs (Intel Xeon).", "r²SCAN relaxation in a fixed cell for the elastic constants, 4 runs (6 atoms, 32 k-points): from 11 s to 28 s (both of those: 6 steps) on 16 vCPUs, summing to 81 s.", "B3LYP relaxation in a fixed cell for the elastic constants, 4 runs (6 atoms, 5 k-points, 1 step): 6 to 10 s each on 16 vCPUs, summing to 31 s.", "r²SCAN single point for the elastic constants, 8 runs (6 atoms): from 5 s (5 k-points) to 12 s (32 k-points) on 4 vCPUs (Intel Xeon), summing to 70 s.", "Together these used 36 vCPU-minutes."]}}